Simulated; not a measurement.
{"formula": "PdSe2O5", "space_group": "C2/c", "property": "surface energy and band edges", "of": {"face": "(3 1 0)", "termination": "Se (out of SeO2), with 2 O at 0.67 Å, O at 0.89 Å, 2 O (out of SeO2) at 2.14 Å and Pd2Se2 at 2.64 Å beneath it as cut"}, "method": {"name": "r²SCAN+rVV10 on a slab, with HSE06 for the band edges that are marked so", "program": "dft", "known_error": "In our tests on ten faces, ionisation energies were on average 0.4 eV off in HSE06 and 0.8 in r²SCAN, and up to 1.1 and 1.7 too low (MgO), and seven faces' affinities 0.3 and 0.4 eV off on average, and up to 0.9 and 1.2; the surface energy is untested."}, "notes": ["Layers, chains or molecules can stay where the learned potential left them, with forces under the limit, so the outer atoms' moves are unsure.", "The cut isn't flat, but goes round some atoms.", "The cut breaks no bond between nearest neighbours.", "The slab is bare and stoichiometric. A learned potential (PET-OMat) chose its cut and starting positions, from which r²SCAN+rVV10 relaxed it, with its middle held. A reconstruction may have been missed.", "The remaining notes are on the crystal's structure and ground state.", "In our tests on compounds of Rh, Ir, Pd, Pt or Au with oxygen or a halogen, the gap in r²SCAN+rVV10 was typically 30 to 50% narrower than HSE06's, which may itself be too wide."], "structure": {"cell": {"a": 12.172, "b": 5.598, "c": 7.065, "beta": 107.59}, "sites": [["Pd", "4a", 0, 0, 0], ["Se", "8f", 0.1397, 0.4115, 0.3208], ["O", "4e", 0, 0.5509, 0.25], ["O", "8f", 0.1296, 0.2299, 0.1266], ["O", "8f", 0.1292, 0.2314, 0.5076]], "relaxed_in": "r²SCAN+rVV10", "starting_structure": "a measured one from the Crystallography Open Database", "slab": {"atoms": 96, "thickness_A": 19.1, "surface_cell": {"a": 7.07, "b": 10.37, "gamma": 79.8}}}, "values": {"surface_energy_J_per_m2": 0.3, "ionisation_energy_eV": 5.4, "electron_affinity_eV": 4.16, "ionisation_energy_hse06_eV": 6.39, "electron_affinity_hse06_eV": 3.53, "gap_at_face_eV": 1.24, "tensile_surface_stress_averaged_over_directions_N_per_m": 0.1, "outer_atoms_move_out_from_slab_middle_A": {"Se": -0.05}}, "ground_state": {"method": "r²SCAN+rVV10", "program": "dft", "energy_above_hull_meV_per_atom": 0, "magnetic_order": "none"}, "run_times": {"this_property": ["The learned potential PET-OMat, first guess at the structure, which DFT may not use (16 atoms): 14 s on 4 vCPUs (AMD EPYC).", "The learned potential PET-OMat, screening and relaxations of candidate slabs, 3 runs (at most 128 atoms): from 2.1 min (1 face) to 9.0 min (13 faces) on 16 vCPUs (AMD EPYC), summing to 14 min.", "r²SCAN+rVV10 relaxation in a fixed cell (32 atoms, 9 k-points, cell with vacuum, 5 steps): 10 s on 16 vCPUs (AMD EPYC).", "r²SCAN+rVV10 single point, 5 runs: from 7 s (16 atoms, 45 k-points) to 78 s (32 atoms, 12 k-points, cell with vacuum) on 4 vCPUs, summing to 2.0 min.", "r²SCAN+rVV10 single point, 7 runs (cell with vacuum): from 15 s (48 atoms, 4 k-points) to 49 s (64 atoms, 6 k-points) on 16 vCPUs (Intel Xeon), summing to 3.5 min.", "r²SCAN+rVV10 relaxation in a fixed cell, 5 runs (cell with vacuum): from 9 s (48 atoms, 9 k-points, 2 steps) to 1.7 min (64 atoms, 6 k-points, 7 steps) on 16 vCPUs, summing to 4.4 min.", "r²SCAN+rVV10 single point with band energies, 3 runs (cell with vacuum): from 45 s (48 atoms, 12 k-points, bands at 22 k-points) to 2.3 min (96 atoms, 6 k-points, bands at 17 k-points) on 16 vCPUs (Intel Xeon), summing to 4.2 min.", "r²SCAN+rVV10 single point with band energies, 2 runs (16 atoms, bands at 1 k-point): 6 s (36 k-points) and 13 s (75 k-points) on 4 vCPUs.", "HSE06 single point with band energies (16 atoms, 75 k-points, bands at 2 k-points): 30 s on 16 vCPUs (Intel Xeon).", "HSE06 single point, 3 runs (cell with vacuum): from 30 s (48 atoms, 4 k-points) to 3.9 min (64 atoms, 4 k-points) on 16 vCPUs, summing to 5.0 min.", "Together these used 8.6 vCPU-hours.", "These runs were for 3 cuts of its faces together."]}}